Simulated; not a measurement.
{"title": "Selective deposition: a molecule's loss from a full layer of Si(nPr)(OMe)₃ [trimethoxy(propyl)silane] on amorphous TiO₂ with 4.1 OH per nm², by H₂O [water]", "notation": "A star marks what is bound to the surface. Where an atom or a bond is called the face's, it may be the layer's.", "scope": "Only a few sorts of loss were searched, and “the by-product” is whatever leaves the layer. No other isomer of what leaves was searched.", "series": [{"series": "Selective deposition: a molecule's loss from a layer of Si(nPr)(OMe)₃ [trimethoxy(propyl)silane] on each surface, by H₂O [water]", "what_changes": "the surface"}, {"series": "Selective deposition: a molecule's loss from a layer of each inhibitor on amorphous TiO₂ with 4.1 OH per nm², by H₂O [water]", "what_changes": "the inhibitor"}, {"series": "Selective deposition: a molecule's loss from a layer of Si(nPr)(OMe)₃ [trimethoxy(propyl)silane] on amorphous TiO₂ with 4.1 OH per nm², by each co-reactant", "what_changes": "the co-reactant"}], "method": {"slab": "The slab is a free film of fixed area, which a learned potential quenched from the melt and r²SCAN+rVV10 relaxed. Its lower part is held, and its back is bare. r²SCAN+rVV10 chose the places of three split water molecules on top, and found none of the potential's annealed forms lower. It carries a layer of SiC₅H₁₃O₂ from Si(nPr)(OMe)₃, held by Si–O and O–Ti bonds, in place of some of the face's H (Si(nPr)(OMe)₃ + H* → SiC₅H₁₃O₂* + CH₄O), with 3 in the cell, or 2.0 per nm². Learned potentials proposed that packing, and it's full by our own criterion. For each sort of loss up to three molecules were tried, from the half that the potential finds better held (or the nearest pairs, for a disulfide), and the easiest is given. A weaker one may go sooner, and the last ones later. For this record DFT relaxed all but the 47 held atoms of the slab's 177 (Ti₃₆Si₃C₁₅H₄₂O₈₁), in a periodic cell of 13.00 by 13.00 Å at 120° (1.46 nm²) that is 32.5 Å high.", "dft": "Plane-wave PAW DFT, with a cutoff of 540 eV (around which the plane waves fade out), the Γ point alone, Gaussian smearing of 0.01 eV and a dipole correction. Each gas is one molecule in a box, at the same cutoff. Structures were converged on r²SCAN+rVV10's own forces, to 0.03 eV/Å unless a doubt says otherwise, by our optimiser, in which a learned potential only chooses the next point. Each energy is then a single point with a search for lower electronic states, magnetic ones included. The values in HSE06-D3(BJ), optB88-vdW, rev-vdW-DF2 and ωB97M-V are such single points on r²SCAN+rVV10's structures, and not those methods' own minima or saddles.", "search_for_poses": "The bound state is the lowest unreacted one that the searches for reactions met, so only places near the reacting sites were tried.", "search_for_reactions": "The sorts of reaction were chosen by rule, from the molecule's groups and the face's sites. Each was searched with the potential PET-MAD (PET-MAD-S 1.6, learned from r²SCAN without spin), with D3(BJ) added, from many docked starts at a few sites of each kind, by climbing from half-made bonds and by driving them. DFT followed the likeliest paths of the likeliest sorts, going by their tops and by how firmly their products are held. A product is its own path's, and a lower one may lie at another site. A saddle has a negative curvature in DFT, and was followed down on both sides. No barrier was searched for between the gas, the bound state and a path's own start. A lower path, or another reaction altogether, may exist.", "warnings": "The optimiser's points go through the program's interface for dynamics, which can warn of a trajectory's energy whenever the search jumps to an unrelated structure. A real change of electronic state at a given structure shows against its single point, and is then listed as a doubt.", "states": "All of these are r²SCAN+rVV10's, unless a key names another method. An atom's number is its place in the cell, and a bonded neighbour is any atom within about 1.3 times the sum of the covalent radii, which at a saddle can be a mere contact. Energies count from the surface before the step, with any arriving gas far away. An imaginary wavenumber is from DFT's curvature along a direction that the optimiser's model gave, so its size is a lower limit. A slab's gap and edges are those of the whole thin slab at its k-points, surface states and underside included, so they aren't the material's own. Where a molecule has no bound empty level, its LUMO is a state of its box. The dipole is the whole cell's, and is positive where its positive end is on top. Lists of vibrations hold the other atoms still, and so can give a smaller imaginary one. Positions are those of the molecule and the atoms that hold it, with the vacuum along +z."}, "known_errors": ["This method's transition states missed our check against measurements: r²SCAN+rVV10 put 18 of 19, mostly of small molecules on silicon and metals, lower against the gas than experiments do, and was off by 0.38 eV on average (76% of their mean size, or 3.7 decades in a rate at 250 °C), and rev-vdW-DF2 by 0.30 eV (59%). A second check judged r²SCAN+rVV10's mean errors by pass marks that we fixed beforehand. Its measurements are mostly of small molecules, and its desorptions mostly of weakly bound ones, near 200 K. The 55 free-energy barriers to desorption from metals were 22% off, mostly too high, which passes, but is no better than guessing one value for all (rev-vdW-DF2 was 30% off, mostly too low, and misses). Without Au and Ag r²SCAN+rVV10's error is 32%, which would miss. The 31 on bare oxides and graphite were 18% off, which passes (rev-vdW-DF2 was 29% off, and misses). The 20 prefactors of desorption were 1.5 decades off, mostly too high, which only just passes, but is no better than guessing one value for all. The 16 free-energy barriers to a first reaction on metals were 26% off, mostly too low, which misses (rev-vdW-DF2 was 26% off, mostly too low, and misses). The 14 free-energy barriers to a layer's decomposition on metals were 51% off, mostly too high, which misses, and is no better than guessing one value for all (rev-vdW-DF2 was 50% off, and misses). The worst was four times too high, in a perfect layer that left its fragments no free site, and 3 more layers gave no value. The 10 chances that a precursor reacts at a collision were 4.2 decades off, too high in 8, which misses, and is no better than guessing one value for all (rev-vdW-DF2 was 4.0 decades off, too high in 8, and misses). About half of those references are our estimates from the dose that saturates a face, whereas the calculation is for its best site. The 12 chances that H₂ or CH₄ reacts at a collision with a metal were 1.6 decades off, too high in 12, which passes (rev-vdW-DF2 was 1.0 decades off, too high in 10, and passes). The 43 full layers' densities were 27% off, which misses. On metals the outcome was right for 42 of 43 molecules that react on heating, and 18 of 27 that leave whole, which misses. Another 5 of its slowest cases hadn't ended. No rate was checked for a precursor of Mo, Ru or Hf, on a native oxide, or for any precursor on a layer.", "Outside the rates, energies are electronic ones, extrapolated to no smearing, with no zero-point, thermal or entropy terms and no spin–orbit coupling. They hold for this slab and coverage, and the slab's size wasn't varied for this case.", "The layer is one small, perfect patch, and its neighbours' rearranging adds noise to every energy. A molecule beside a gap, a step or an earlier loss may go much sooner. One that has made further bonds to the face or to its neighbours, which this layer leaves out, may go much later.", "These are calculated steps on ideal slabs, and no forecast of whether or where a film grows, even where the methods agree. A rule that we built on such steps called 22 of 50 published cases of selective deposition rightly (44%), where always saying “no selectivity” gets 25."], "doubts": ["Some of these results are doubtful; see the notes after them."], "binding": {"reference": "The binding counts from another form of the surface, 0.07 eV below the prepared one in r²SCAN+rVV10, which was met in this search, so that the surface's own rearrangement isn't taken for binding. “The surface alone” below is that form, whose levels and dipole can differ from the prepared one's.", "value": {"quantity": "adsorption energy, which is negative where it binds. With its sign turned it's the barrier to desorption, if none lies in the way of adsorption", "eV": {"r²SCAN+rVV10": -0.92, "HSE06-D3(BJ)": -0.8, "optB88-vdW": -0.84, "rev-vdW-DF2": -0.75, "ωB97M-V": -0.89}, "agreement": "The slab's 5 methods with dispersion agree on the sign, and span 0.17 eV, or 18% of r²SCAN+rVV10's value."}, "held_by": "1 bond between its O and the face's Ti", "shortest_distances_Å": {"its O to the face's Ti": 2.24}, "states": {"the surface alone": {"bonded_neighbours_Å": {"Ti100": "O11 1.77, O113 1.84, O89 1.88, O71 1.90, O50 2.12"}, "bader_charges_e": {"Ti100": 2.33}, "gap_eV": {"r²SCAN+rVV10": 2.6, "HSE06-D3(BJ)": 3.75}, "band_edges_from_the_vacuum_eV": {"r²SCAN+rVV10": {"highest_filled": -6.52, "lowest_empty": -3.92}, "HSE06-D3(BJ)": {"highest_filled": -7.24, "lowest_empty": -3.49}}, "dipole_e_Å": 0.85}, "the free molecule": {"bonded_neighbours_Å": {"O178": "H179 0.96, H180 0.96", "H180": "O178 0.96"}, "bader_charges_e": {"O178": -1.13, "H180": 0.57}, "homo_lumo_gap_eV": {"r²SCAN+rVV10": 7.22, "HSE06-D3(BJ)": 7.97}}, "the bound molecule": {"bonded_neighbours_Å": {"Ti100": "O11 1.82, O113 1.83, O89 1.90, O71 1.92, O50 2.16, O178 2.24", "O178": "H179 0.97, H180 0.97, Ti100 2.24", "H180": "O178 0.97"}, "bader_charges_e": {"Ti100": 2.37, "O178": -1.2, "H180": 0.62, "sum over the atoms from the gas": 0.03}, "gap_eV": {"r²SCAN+rVV10": 2.74, "HSE06-D3(BJ)": 3.9}, "dipole_e_Å": 0.96}}, "vibrations": {"method": "r²SCAN+rVV10, harmonic, with imaginary wavenumbers written as negative", "moving_atoms": "H2O", "zero_point_energy_less_the_reactants_eV": 0.11, "wavenumbers_per_cm": [3772, 3681, 1601, 612, 476, 338, 289, 172, 154]}, "positions_Å": "O11 -1.11 9.13 14.02; O50 0.39 6.84 13.74; O71 -1.69 6.86 15.57; O89 1.47 8.83 15.10; Ti100 -0.29 8.15 15.32; O113 -0.60 9.13 16.84; O178 0.98 6.68 16.44; H179 0.65 5.78 16.60; H180 1.82 6.59 15.97"}, "reactions": [{"sort": "the group's replacement by the co-reactant", "equation": "C₅H₁₃O₃Si* + H₂O → C₅H₁₄O₃Si + OH*", "reacting_bonds": {"where_the_path's_search_began": "at a Ti atom bonded to five O, for the second molecule that was tried", "bonds_to_form": ["H179–O113", "O178–Ti100"], "bonds_to_break": ["O178–H179"], "bonds_free_to_break_or_stay": ["O132–Ti28", "O113–Ti100"]}, "outcome": "One saddle was found on the path.", "reference": "Its energies count from another form of the surface, 0.07 eV below the prepared one in r²SCAN+rVV10.", "values": [{"quantity": "barrier, from the bound molecule to the highest saddle", "eV": {"r²SCAN+rVV10": 1.28, "HSE06-D3(BJ)": 1.34, "optB88-vdW": 1.26, "rev-vdW-DF2": 1.22, "ωB97M-V": 1.41}, "agreement": "The slab's 5 methods with dispersion span 0.19 eV, or 15% of r²SCAN+rVV10's value."}, {"quantity": "energy of the highest saddle, from the reactants apart", "eV": {"r²SCAN+rVV10": 0.37, "HSE06-D3(BJ)": 0.54, "optB88-vdW": 0.42, "rev-vdW-DF2": 0.47, "ωB97M-V": 0.52}, "agreement": "The slab's 5 methods with dispersion agree on the sign, and span 0.17 eV, or 46% of r²SCAN+rVV10's value."}, {"quantity": "reaction energy with all the products on the surface, from the reactants apart", "eV": {"r²SCAN+rVV10": 0.1, "HSE06-D3(BJ)": 0.28, "optB88-vdW": 0.16, "rev-vdW-DF2": 0.23, "ωB97M-V": 0.16}, "agreement": "The slab's 5 methods with dispersion agree on the sign, and span 0.18 eV, or 180% of r²SCAN+rVV10's value."}, {"quantity": "reaction energy with the by-product in the gas, from the reactants apart", "eV": {"r²SCAN+rVV10": 1.41, "HSE06-D3(BJ)": 1.51, "optB88-vdW": 1.53, "rev-vdW-DF2": 1.24, "ωB97M-V": 1.54}, "agreement": "The slab's 5 methods with dispersion agree on the sign, and span 0.30 eV, or 21% of r²SCAN+rVV10's value."}, {"quantity": "desorption energy of the by-product, which includes the surface's relaxation afterwards, with no barrier searched for", "eV": {"r²SCAN+rVV10": 1.31, "HSE06-D3(BJ)": 1.23, "optB88-vdW": 1.38, "rev-vdW-DF2": 1.01, "ωB97M-V": 1.37}, "agreement": "The slab's 5 methods with dispersion agree on the sign, and span 0.37 eV, or 28% of r²SCAN+rVV10's value."}], "notes": ["The search met a form of the surface 0.07 eV below the one that it began from, and energies count from the lower. A state that doesn't share that form may be too high by about as much."], "states": [{"state": "the path's start", "is": "a minimum", "energy_eV": -0.84, "lengths_Å": {"H179–O113": 3.56, "O178–Ti100": 2.24, "O178–H179": 0.96, "O132–Ti28": 2.24, "O113–Ti100": 1.84}}, {"state": "the saddle", "is": "a saddle", "energy_eV": 0.37, "lengths_Å": {"H179–O113": 1.07, "O178–Ti100": 2.0, "O178–H179": 1.45, "O132–Ti28": 2.29, "O113–Ti100": 2.17}, "angles_deg": {"O178–H179–O113": 145, "Ti100–O113–H179": 71, "H179–O178–Ti100": 72, "O113–Ti100–O178": 70}, "imaginary_wavenumber_per_cm": 248, "bonded_neighbours_Å": {"Ti28": "O89 1.79, O38 1.82, O14 1.91, O102 2.06, O110 2.09, O132 2.29", "Ti100": "O89 1.84, O11 1.87, O71 1.97, O50 2.00, O178 2.00, O113 2.17, H179 2.09", "O113": "H179 1.07, Si115 1.65, Ti100 2.17", "O132": "C131 1.45, Si115 1.68, Ti28 2.29", "O178": "H180 0.96, Ti100 2.00", "H179": "O113 1.07, Ti100 2.09"}, "bader_charges_e": {"Ti28": 2.35, "Ti100": 2.38, "O113": -1.48, "O132": -1.4, "O178": -1.19, "H179": 0.63}, "gap_eV": {"r²SCAN+rVV10": 2.77, "HSE06-D3(BJ)": 3.95}, "dipole_e_Å": 1.06}, {"state": "the path's end", "is": "a minimum", "energy_eV": 0.1, "lengths_Å": {"H179–O113": 0.97, "O178–Ti100": 1.85, "O178–H179": 3.2, "O132–Ti28": 2.34, "O113–Ti100": 2.16}, "bonded_neighbours_Å": {"Ti28": "O89 1.80, O38 1.82, O14 1.88, O102 2.06, O110 2.08, O132 2.34", "Ti100": "O89 1.82, O178 1.85, O71 1.99, O11 1.99, O50 2.01, O113 2.16", "O113": "H179 0.97, Si115 1.68, Ti100 2.16", "O132": "C131 1.45, Si115 1.65, Ti28 2.34", "O178": "H180 0.96, Ti100 1.85", "H179": "O113 0.97"}, "bader_charges_e": {"Ti28": 2.34, "Ti100": 2.38, "O113": -1.43, "O132": -1.41, "O178": -1.13, "H179": 0.62}, "gap_eV": {"r²SCAN+rVV10": 2.94, "HSE06-D3(BJ)": 4.13}, "dipole_e_Å": 1.23}, {"state": "the surface after the step", "is": "a minimum", "lengths_Å": {"O178–Ti100": 1.82}, "bonded_neighbours_Å": {"Ti28": "O89 1.77, O38 1.83, O14 1.86, O102 2.06, O110 2.07", "Ti100": "O11 1.79, O178 1.82, O89 1.87, O71 1.92, O50 2.14", "O178": "H180 0.96, Ti100 1.82"}, "bader_charges_e": {"Ti28": 2.31, "Ti100": 2.33, "O178": -1.14}, "gap_eV": {"r²SCAN+rVV10": 2.5, "HSE06-D3(BJ)": 3.66}, "band_edges_from_the_vacuum_eV": {"r²SCAN+rVV10": {"highest_filled": -6.59, "lowest_empty": -4.09}, "HSE06-D3(BJ)": {"highest_filled": -7.32, "lowest_empty": -3.66}}, "dipole_e_Å": 0.71}, {"state": "the leaving gas", "is": "a molecule of SiC₅H₁₄O₃", "lengths_Å": {"H179–O113": 0.96}, "bonded_neighbours_Å": {"O113": "H179 0.96, Si115 1.64", "O132": "C131 1.42, Si115 1.64", "H179": "O113 0.96"}, "bader_charges_e": {"O113": -1.43, "O132": -1.42, "H179": 0.6}, "homo_lumo_gap_eV": {"r²SCAN+rVV10": 6.61, "HSE06-D3(BJ)": 7.08}}], "vibrations_at_its_top": {"method": "r²SCAN+rVV10, harmonic, with imaginary wavenumbers written as negative", "moving_atoms": "C5H15O4SiTi", "zero_point_energy_less_the_reactants_eV": 0.02, "wavenumbers_per_cm": [3813, 3145, 3136, 3101, 3098, 3087, 3071, 3069, 3067, 3046, 3028, 3015, 3012, 2998, 2069, 1507, 1503, 1500, 1494, 1490, 1486, 1483, 1477, 1462, 1418, 1401, 1361, 1343, 1322, 1236, 1211, 1208, 1203, 1176, 1168, 1090, 1069, 1049, 1032, 1015, 1004, 895, 888, 821, 811, 756, 710, 676, 646, 551, 521, 476, 422, 392, 367, 352, 306, 304, 291, 278, 255, 226, 215, 204, 200, 181, 175, 156, 136, 124, 116, 95, 78, 67, 58, 49, 36, -235]}, "positions_Å": {"the saddle": "O11 -1.10 9.08 14.01; O14 3.45 10.57 14.13; Ti28 2.67 10.03 15.79; O38 4.03 8.98 16.36; O50 0.42 6.80 13.77; O71 -1.86 6.96 15.54; O89 1.36 8.94 15.24; Ti100 -0.21 8.00 15.25; O102 1.35 11.62 15.71; O110 3.45 11.68 16.81; O113 -0.54 8.77 17.25; Si115 0.24 9.72 18.35; C116 0.70 12.25 20.60; C117 0.63 12.41 19.09; C118 -0.38 11.46 18.42; H119 1.40 12.97 21.04; H120 -0.28 12.42 21.06; H121 1.02 11.25 20.89; H122 0.36 13.44 18.84; H123 1.62 12.26 18.66; H124 -1.33 11.48 18.95; H125 -0.57 11.79 17.39; C126 0.39 7.64 20.04; O127 0.10 9.02 19.81; H128 0.72 7.54 21.07; H129 1.17 7.27 19.37; H130 -0.51 7.05 19.89; C131 2.88 9.60 18.93; O132 1.86 9.68 17.90; H133 2.42 9.64 19.91; H134 3.41 8.65 18.81; H135 3.56 10.43 18.80; O178 0.49 6.70 16.60; H179 -0.16 7.77 17.32; H180 -0.02 5.89 16.69", "the surface after the step": "O11 -1.07 9.28 14.11; O14 3.47 10.49 13.99; Ti28 2.74 10.01 15.63; O38 4.04 9.00 16.42; O50 0.48 6.88 13.85; O71 -1.64 6.85 15.52; O89 1.48 8.79 15.37; Ti100 -0.30 8.22 15.33; O102 1.38 11.55 15.56; O110 3.27 11.55 16.90; O178 -0.66 8.90 16.99; H180 -1.39 8.55 17.51"}}, {"sort": "the group's removal with the co-reactant", "equation": "C₅H₁₃O₂Si* + H₂O → C₅H₁₄O₃Si + H*", "reacting_bonds": {"where_the_path's_search_began": "with its proton passed on by an OH bonded to two Ti, for the first molecule that was tried", "bonds_to_form": ["Si136–O178", "H179–O110", "H111–O81"], "bonds_to_break": ["O178–H179", "Si136–O81", "O110–H111"]}, "outcome": "Three saddles were found on the path.", "reference": "Its energies count from another form of the surface, 0.07 eV below the prepared one in r²SCAN+rVV10.", "values": [{"quantity": "barrier, from the bound molecule to the highest saddle", "eV": {"r²SCAN+rVV10": 1.7, "HSE06-D3(BJ)": 1.78, "optB88-vdW": 1.54, "rev-vdW-DF2": 1.45, "ωB97M-V": 1.89}, "agreement": "The slab's 5 methods with dispersion span 0.44 eV, or 26% of r²SCAN+rVV10's value."}, {"quantity": "energy of the highest saddle, from the reactants apart", "eV": {"r²SCAN+rVV10": 0.78, "HSE06-D3(BJ)": 0.99, "optB88-vdW": 0.7, "rev-vdW-DF2": 0.7, "ωB97M-V": 1.0}, "agreement": "The slab's 5 methods with dispersion agree on the sign, and span 0.30 eV, or 38% of r²SCAN+rVV10's value."}, {"quantity": "reaction energy with all the products on the surface, from the reactants apart", "eV": {"r²SCAN+rVV10": 0.1, "HSE06-D3(BJ)": 0.2, "optB88-vdW": 0.06, "rev-vdW-DF2": 0.08, "ωB97M-V": 0.19}, "agreement": "The slab's 5 methods with dispersion agree on the sign, and span 0.14 eV, about a value near zero."}, {"quantity": "reaction energy with the by-product in the gas, from the reactants apart", "eV": {"r²SCAN+rVV10": 1.17, "HSE06-D3(BJ)": 1.47, "optB88-vdW": 1.48, "rev-vdW-DF2": 1.03, "ωB97M-V": 1.37}, "agreement": "The slab's 5 methods with dispersion agree on the sign, and span 0.45 eV, or 38% of r²SCAN+rVV10's value."}, {"quantity": "desorption energy of the by-product, which includes the surface's relaxation afterwards, with no barrier searched for", "eV": {"r²SCAN+rVV10": 1.07, "HSE06-D3(BJ)": 1.27, "optB88-vdW": 1.42, "rev-vdW-DF2": 0.95, "ωB97M-V": 1.18}, "agreement": "The slab's 5 methods with dispersion agree on the sign, and span 0.47 eV, or 44% of r²SCAN+rVV10's value."}], "notes": ["The search met a form of the surface 0.07 eV below the one that it began from, and energies count from the lower. A state that doesn't share that form may be too high by about as much."], "states": [{"state": "saddle 3", "is": "a saddle", "energy_eV": 0.78, "lengths_Å": {"Si136–O178": 1.74, "H179–O110": 1.76, "H111–O81": 0.99, "O178–H179": 1.02, "Si136–O81": 2.88, "O110–H111": 2.25}, "angles_deg": {"H179–O178–Si136": 123, "O81–Si136–O178": 67, "O178–H179–O110": 166, "H111–O110–H179": 68, "Si136–O81–H111": 94, "O110–H111–O81": 107}, "imaginary_wavenumber_per_cm": 68, "bonded_neighbours_Å": {"O81": "H111 0.99, Ti73 1.78", "O110": "Ti49 1.83, Ti28 2.03", "H111": "O81 0.99", "Si136": "O153 1.61, O148 1.63, O178 1.74, C139 1.84", "O178": "H179 1.02, H180 1.02, Si136 1.74", "H179": "O178 1.02"}, "bader_charges_e": {"O81": -1.13, "O110": -1.17, "H111": 0.62, "Si136": 3.21, "O178": -1.43, "H179": 0.69}, "gap_eV": {"r²SCAN+rVV10": 3.18, "HSE06-D3(BJ)": 4.38}, "dipole_e_Å": 1.32}, {"state": "the path's end", "is": "a minimum", "energy_eV": 0.1, "lengths_Å": {"Si136–O178": 1.64, "H179–O110": 0.98, "H111–O81": 0.98, "O178–H179": 2.06, "Si136–O81": 3.12, "O110–H111": 2.42}, "bonded_neighbours_Å": {"O81": "H111 0.98, Ti73 1.77", "O110": "H179 0.98, Ti49 1.95, Ti28 2.13", "H111": "O81 0.98", "Si136": "O153 1.64, O148 1.64, O178 1.64, C139 1.85", "O178": "H180 0.97, Si136 1.64", "H179": "O110 0.98"}, "bader_charges_e": {"O81": -1.1, "O110": -1.25, "H111": 0.62, "Si136": 3.23, "O178": -1.47, "H179": 0.64}, "gap_eV": {"r²SCAN+rVV10": 2.46, "HSE06-D3(BJ)": 3.67}, "dipole_e_Å": 0.86}, {"state": "the surface after the step", "is": "a minimum", "lengths_Å": {"H179–O110": 0.98, "H111–O81": 0.97, "O110–H111": 3.23}, "bonded_neighbours_Å": {"O81": "H111 0.97, Ti73 1.82", "O110": "H179 0.98, Ti49 1.95, Ti28 2.13", "H111": "O81 0.97", "H179": "O110 0.98"}, "bader_charges_e": {"O81": -1.14, "O110": -1.24, "H111": 0.6, "H179": 0.63}, "gap_eV": {"r²SCAN+rVV10": 2.54, "HSE06-D3(BJ)": 3.71}, "band_edges_from_the_vacuum_eV": {"r²SCAN+rVV10": {"highest_filled": -6.56, "lowest_empty": -4.02}, "HSE06-D3(BJ)": {"highest_filled": -7.29, "lowest_empty": -3.58}}, "dipole_e_Å": 0.78}]}], "rates": {"about": "Rates are by transition-state theory, from each named method's energies on r²SCAN+rVV10's structures, with a value for each temperature. The spread is the range of the methods' logarithms. rev-vdW-DF2 and optB88-vdW are close kin, so their agreement shows little. Gases are ideal, with their translation, rigid rotation, symmetry number and spin. Calculated vibrations are r²SCAN+rVV10's harmonic ones, of the whole molecule and of the surface's light atoms that it engages. A small imaginary one counts as real, and any under 50 cm⁻¹ is raised to that. Estimated vibrations come from a rule of ours, which turns a gas's rigid motions into soft vibrations and is fitted to calculated ones, so their prefactors are only typical ones. On 919 calculated states, most of them outside that fit, it misses the free energy's thermal part by 12% on average (about 13-fold in a rate at 280 °C), and by far more with bulky ligands, so it's shifted to match a like calculated state where there is one. Every site is taken to cover 0.2 nm², to match the calculated one, to ignore its neighbours and to trap each molecule that strikes it while it's empty. Desorption follows from that by detailed balance. “At once” marks a constant over kT/h, about 10¹³ s⁻¹, where this theory fails and no spread is given. A reaction's rate is how fast an unreacted site is converted for good, if that were its only reaction. A layer's group that leaves as a molecule counts as lost only once it's in the gas. The rate includes the wait for a molecule, so it can't exceed the collisions, and methods that all reach that limit may still differ on the barrier. Tunnelling, other conformers and a weakly bound molecule's free gliding are left out, so the spread isn't the whole error. These are single steps on an ideal face, and not rates of growth.", "celsius": [150, 250, 350, 450], "gas_pressure_Pa": 10, "log10_collisions_with_a_site_per_second": [4.8, 4.7, 4.7, 4.7], "the_whole_molecule": {"vibrations": "calculated", "entropy_of_adsorption_J_per_mol_K_at_250_C_and_1_bar": -146, "desorption": {"log10_prefactor_per_second_at_250_C": 16.1, "arrhenius_activation_energy_eV_at_250_C": {"r²SCAN+rVV10": 0.8, "rev-vdW-DF2": 0.63, "optB88-vdW": 0.72, "HSE06-D3(BJ)": 0.68, "ωB97M-V": 0.78}, "log10_rate_constant_per_second": {"r²SCAN+rVV10": [6.6, 8.4, 9.7, 10.5], "rev-vdW-DF2": [8.6, 10.0, 11.0, 11.7], "optB88-vdW": [7.5, 9.2, 10.3, 11.1], "HSE06-D3(BJ)": [8.1, 9.6, 10.7, 11.4], "ωB97M-V": [6.9, 8.7, 9.9, 10.7], "spread": [2.0, 1.6, 1.3, 1.2]}}, "log10_share_of_sites_taken_if_it_did_not_react": {"r²SCAN+rVV10": [-1.8, -3.7, -5.0, -5.9], "rev-vdW-DF2": [-3.8, -5.3, -6.3, -7.0], "optB88-vdW": [-2.8, -4.5, -5.6, -6.4], "HSE06-D3(BJ)": [-3.3, -4.9, -6.0, -6.7], "ωB97M-V": [-2.1, -3.9, -5.2, -6.0], "spread": [2.0, 1.6, 1.3, 1.1]}}, "reactions": [{"equation": "C₅H₁₃O₃Si* + H₂O → C₅H₁₄O₃Si + OH*", "vibrations": "calculated and estimated", "over_its_transition_state_from_the_bound_molecule": {"log10_prefactor_per_second_at_250_C": 12.7, "arrhenius_activation_energy_eV_at_250_C": {"r²SCAN+rVV10": 1.2, "rev-vdW-DF2": 1.13, "optB88-vdW": 1.17, "HSE06-D3(BJ)": 1.25, "ωB97M-V": 1.32}, "log10_rate_constant_per_second": {"r²SCAN+rVV10": [-1.6, 1.2, 3.0, 4.4], "rev-vdW-DF2": [-0.8, 1.8, 3.6, 4.8], "optB88-vdW": [-1.3, 1.4, 3.2, 4.5], "HSE06-D3(BJ)": [-2.2, 0.7, 2.6, 4.0], "ωB97M-V": [-3.0, 0.0, 2.0, 3.5], "spread": [2.2, 1.8, 1.6, 1.3]}}, "log10_reverse_rate_constant_per_second": {"r²SCAN+rVV10": [10.2, 10.7, 11.0, 11.3], "rev-vdW-DF2": [10.5, 11.0, 11.3, 11.5], "optB88-vdW": [10.1, 10.7, 11.0, 11.3], "HSE06-D3(BJ)": [10.2, 10.7, 11.0, 11.3], "ωB97M-V": [9.1, 9.8, 10.3, 10.7], "spread": [1.4, 1.2, 1.0, 0.8]}, "desorption_of_its_by_product": {"log10_prefactor_per_second_at_250_C": 19.5, "arrhenius_activation_energy_eV_at_250_C": {"r²SCAN+rVV10": 1.22, "rev-vdW-DF2": 0.91, "optB88-vdW": 1.29, "HSE06-D3(BJ)": 1.14, "ωB97M-V": 1.28}, "log10_rate_constant_per_second": {"r²SCAN+rVV10": [4.9, 7.7, 9.6, 10.9], "rev-vdW-DF2": [8.6, 10.7, 12.1, 13.1], "optB88-vdW": [4.1, 7.1, 9.1, 10.5], "HSE06-D3(BJ)": [5.9, 8.5, 10.2, 11.5], "ωB97M-V": [4.2, 7.1, 9.1, 10.5], "spread": [4.5, 3.6, 3.0, 2.6]}}, "log10_chance_that_a_colliding_molecule_reacts_before_it_leaves": {"r²SCAN+rVV10": [-13.4, -10.2, -8.1, -6.7], "rev-vdW-DF2": [-11.3, -8.7, -7.5, -6.9], "optB88-vdW": [-14.8, -11.4, -9.1, -7.4], "HSE06-D3(BJ)": [-14.5, -11.2, -8.9, -7.6], "ωB97M-V": [-14.9, -11.4, -9.1, -7.6], "spread": [3.6, 2.7, 1.6, 0.9]}, "log10_rate_per_site_per_second_if_it_were_the_only_reaction": {"r²SCAN+rVV10": [-8.6, -5.5, -3.4, -2.0], "rev-vdW-DF2": [-6.5, -4.0, -2.8, -2.2], "optB88-vdW": [-10.0, -6.6, -4.4, -2.8], "HSE06-D3(BJ)": [-9.8, -6.4, -4.2, -3.0], "ωB97M-V": [-10.1, -6.7, -4.4, -3.0], "spread": [3.6, 2.7, 1.6, 1.0]}}, {"equation": "C₅H₁₃O₂Si* + H₂O → C₅H₁₄O₃Si + H*", "vibrations": "calculated", "over_its_transition_state_from_the_bound_molecule": {"log10_prefactor_per_second_at_250_C": 11.2, "log10_rate_constant_per_second": {"r²SCAN+rVV10": [-7.9, -4.3, -1.8, 0.0], "rev-vdW-DF2": [-4.9, -1.8, 0.3, 1.8], "optB88-vdW": [-6.0, -2.7, -0.5, 1.1], "HSE06-D3(BJ)": [-8.9, -5.0, -2.4, -0.6], "ωB97M-V": [-10.2, -6.1, -3.3, -1.3], "spread": [5.3, 4.3, 3.6, 3.1]}}, "log10_rate_per_site_per_second_if_it_were_the_only_reaction": {"r²SCAN+rVV10": [-9.7, -8.0, -6.8, -5.9], "rev-vdW-DF2": [-8.7, -7.2, -6.1, -5.3], "optB88-vdW": [-9.5, -7.2, -6.1, -5.3], "HSE06-D3(BJ)": [-12.1, -9.9, -8.4, -7.3], "ωB97M-V": [-12.3, -10.0, -8.5, -7.3], "spread": [3.6, 2.8, 2.4, 2.0]}}]}, "notes_on_the_results": {"doubts": ["This is one patch of 1.5 nm² of one glass, whose sites differ from each other and from other patches'. It has a hollow about 5 Å deep. In r²SCAN+rVV10 its three water molecules gain 1.35, 1.05 and 0.44 eV in turn, so the last is too weakly bound to stay even in moist air, and the second would probably desorb in a hot, dry reactor.", "The layer is crowded, in that its weakest molecule gains 0.6 eV less than a lone one in r²SCAN+rVV10. Any one molecule's loss can relieve that, so a fast loss may only thin the layer."]}, "run_times": ["r²SCAN+rVV10 relaxation, with the learned potential PET-MAD choosing the steps, 12 runs (157 to 180 atoms): 64 to 568 s each on 16 vCPUs (AMD EPYC, Intel Xeon).", "r²SCAN+rVV10 single point, with a search for lower electronic states, 22 runs (157 to 180 atoms): 125 to 494 s each on 16 vCPUs (AMD EPYC, Intel Xeon).", "r²SCAN+rVV10 relaxation of a molecule in the DFT code, with the learned potential PET-MAD choosing the steps, 3 runs (3 to 23 atoms): 14 to 78 s each on 8 vCPUs (AMD EPYC, Intel Xeon).", "r²SCAN+rVV10 single point of a molecule in the DFT code, with a search for lower electronic states, 3 runs (3 to 23 atoms): 15 to 45 s each on 8 vCPUs (AMD EPYC).", "search for the step's paths with the learned potential PET-MAD and D3(BJ), 2 runs (180 atoms): 8,058 to 8,583 s each on 32 vCPUs (AMD EPYC).", "r²SCAN+rVV10 search for saddles and their ends in the DFT code, with the learned potential PET-MAD choosing the steps, 2 runs (180 atoms): 1,659 to 3,116 s each on 16 vCPUs (AMD EPYC, Intel Xeon).", "anneals by molecular dynamics, and relaxations with a learned potential, and not DFT, 2 runs (157 atoms): 53 to 113 s each on one shared H100.", "rev-vdW-DF2 single point of a molecule in the DFT code, with a search for lower electronic states, 3 runs (3 to 23 atoms): 9 to 96 s each on 8 vCPUs (AMD EPYC, Intel Xeon).", "optB88-vdW single point of a molecule in the DFT code, with a search for lower electronic states, 3 runs (3 to 23 atoms): 16 to 96 s each on 8 vCPUs (AMD EPYC, Intel Xeon).", "HSE06-D3(BJ) single point of a molecule in the DFT code, with a search for lower electronic states (3 atoms): 10 s on 8 vCPUs (AMD EPYC).", "ωB97M-V single point of a molecule in the DFT code, with a search for lower electronic states (3 atoms): 44 s on 8 vCPUs (AMD EPYC).", "HSE06-D3(BJ) single point of a molecule in the DFT code, with a search for lower electronic states, 2 runs (23 atoms): 30 to 79 s each on 16 vCPUs (AMD EPYC, Intel Xeon).", "ωB97M-V single point of a molecule in the DFT code, with a search for lower electronic states, 2 runs (23 atoms): 66 to 100 s each on 16 vCPUs (AMD EPYC).", "rev-vdW-DF2 single point, with a search for lower electronic states, 2 runs (177 atoms): 174 to 223 s each on 16 vCPUs (Intel Xeon).", "optB88-vdW single point, with a search for lower electronic states, 2 runs (177 atoms): 73 to 301 s each on 16 vCPUs (AMD EPYC, Intel Xeon).", "HSE06-D3(BJ) single point, with a search for lower electronic states, 2 runs (177 atoms): 1,165 to 1,340 s each on 16 vCPUs (Intel Xeon).", "ωB97M-V single point, with a search for lower electronic states, 2 runs (177 atoms): 2,086 to 2,646 s each on 16 vCPUs (AMD EPYC).", "rev-vdW-DF2 single points on 4 structures in the DFT code, with a search for lower electronic states (180 atoms): 307 s on 16 vCPUs (AMD EPYC).", "optB88-vdW single points on 4 structures in the DFT code, with a search for lower electronic states (180 atoms): 992 s on 16 vCPUs (Intel Xeon).", "HSE06-D3(BJ) single points on 4 structures in the DFT code, with a search for lower electronic states (180 atoms): 6,624 s on 16 vCPUs (Intel Xeon).", "ωB97M-V single points on 4 structures in the DFT code, with a search for lower electronic states (180 atoms): 8,331 s on 16 vCPUs (AMD EPYC).", "rev-vdW-DF2 single points on 6 structures in the DFT code, with a search for lower electronic states (180 atoms): 477 s on 16 vCPUs (AMD EPYC).", "optB88-vdW single points on 6 structures in the DFT code, with a search for lower electronic states (180 atoms): 439 s on 16 vCPUs (AMD EPYC).", "HSE06-D3(BJ) single points on 6 structures in the DFT code, with a search for lower electronic states (180 atoms): 2,965 s on 16 vCPUs (AMD EPYC).", "ωB97M-V single points on 6 structures in the DFT code, with a search for lower electronic states (180 atoms): 11,003 s on 16 vCPUs (AMD EPYC).", "r²SCAN+rVV10 force constants by finite differences in the DFT code, 14 runs (157 to 180 atoms): 310 to 4,679 s each on 16 vCPUs (AMD EPYC, Intel Xeon).", "r²SCAN+rVV10 force constants by finite differences in the DFT code, 2 runs (3 to 23 atoms): 57 to 1,086 s each on 8 vCPUs (AMD EPYC)."]}